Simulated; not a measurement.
{"formula": "Sc4Ir3Ag", "space_group": "R-3m", "property": "optical response and colour of a metal", "method": {"name": "r²SCAN", "program": "dft", "known_error": "In our tests on 21 metals, its reflectance near 633 nm missed the measured one by 4 percentage points in the median, but by 19 to 28 in copper, TiN and AuAl₂, and in an earlier test by 38 in VN."}, "notes": ["The spectrum is that of independent particles, without local fields or spin–orbit coupling. The free electrons' damping isn't calculated, but taken as 0.1 eV. The transitions between bands are smeared by 0.1 eV, and their lifetimes, which would smooth peaks and dips, are left out.", "A reflectance is a flat surface's at normal incidence, and the colour is that of its mirror reflection in daylight. They and ε are means over polarisations. The film is free-standing and has that mean ε, and the sunlight is AM1.5G. The sphere is far smaller than the wavelength, and a value for a range is a mean over photon energy. The dip is the lowest clear local minimum from 390 to 750 nm, and its place is only rough.", "The lowest plasmon is taken as the first energy at which ε₁ rises through zero with an ε₂ under 2, or under 5 if that zero is sharp. The strongest peak of energy loss can lie far higher. Over 8 eV ε₁ often grazes zero, so the plasmon can be many eV wide, and another zero could have counted. Its energy hasn't been tested against measurement."], "structure": {"cell": {"a": 4.597, "c": 22.624}, "sites": [["Sc", "6c", 0, 0, 0.1219], ["Sc", "6c", 0, 0, 0.3727], ["Ir", "3a", 0, 0, 0], ["Ir", "6c", 0, 0, 0.25], ["Ag", "3b", 0, 0, 0.5]], "relaxed_in": "r²SCAN", "starting_structure": "a calculated one from the Alexandria database"}, "values": {"unscreened_plasma_energy_of_free_electrons_eV": 4.54, "polarisation_of_plasmon_and_onset": "none, as they are those of the mean ε", "lowest_plasmon_eV": 12.76, "interband_onset_eV": null, "reflectance_percent": {"450 nm": 31, "550 nm": 52, "633 nm": 60, "650 nm": 60}, "permittivity_at_633_nm": {"ε1": -6.9, "ε2": 14}, "dip_in_reflectance": {"wavelength_nm": 460, "reflectance_percent": 31}, "interband_ε2": {"0.5 eV": 61, "0.75 eV": 33, "1 eV": 57, "1.25 eV": 36, "1.5 eV": 23, "2 eV": 13, "3 eV": 7.9, "5 eV": 12}, "plasmonic_quality_−ε1/ε2_at_633_nm": 0.5, "colour_CIELAB": {"L*": 77, "a*": 1, "b*": 23, "C*": 23}, "sunlight_absorbed_by_an_opaque_piece_percent": 40, "daylight_through_a_10_nm_film_percent": 40, "width_of_hyperbolic_range_eV": 0.0, "absorption_of_a_small_sphere_in_water_um2_per_um3": {"400 to 700 nm": 23, "700 to 1350 nm": 4.4}, "mean_interband_ε2_from_800_to_2500_nm": 40}, "ground_state": {"method": "r²SCAN", "program": "dft", "energy_above_hull_meV_per_atom": 18, "magnetic_order": "none"}, "notes_on_the_results": {"notes": ["The free electrons' plasma energy is 4.54 eV (4.5 across c and 4.6 along c). The mean ε₁ first rises through zero at 0.81 eV, but with an ε₂ of 40 that is too damped to count as a plasmon. The lowest zero that is sharp, or has little loss, is the plasmon at 12.76 eV.", "Up to 8 eV, the mean ε₂ of the transitions between bands has local peaks of 58 at 1.0 eV and 18 at 4.4 eV. It is already over 1 at 0.3 eV, the lowest energy that is looked at, so no onset is given. A clear window, in which it stays under 1 just above the plasmon, is looked for only where the plasmon lies under 5 eV.", "Between 0.5 and 5 eV, a small sphere of it in water absorbs with its most prominent peak at 2.48 eV, where its cross-section for each volume is 33 μm² per μm³ and ε is −1.1 + 7.2i for the polarisation that absorbs most. By 5 eV that cross-section has risen further, to 44. The sphere's plasmon needs ε₁ near −3.5 and a small ε₂.", "The remaining notes are on the crystal's structure and ground state.", "The crystal lies 18 meV per atom above another structure of this formula, one built by analogy with a form of Sc₄OsIr₃, in space group P4/mmm."]}, "run_times": {"this_property": ["r²SCAN single point with independent-particle optics (8 atoms, 500 k-points, 135 bands, k·p interpolation between the k-points): 1.7 min on 4 vCPUs (Intel Xeon)."]}}